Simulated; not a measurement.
{"formula": "CsInSe2", "space_group": "C2/c", "property": "spin–orbit splittings at the band edges", "method": {"name": "r²SCAN with spin–orbit coupling", "program": "dft", "known_error": "In our tests on 11 semiconductors with no atom heavier than tellurium, r²SCAN's split-off energies were typically 5% under the measured ones (in Carrier and Wei, arXiv:cond-mat/0403409), while its gaps are usually too narrow, and its spin splittings have had only one test against measurement (Sakano et al., arXiv:1205.3005)."}, "notes": ["The bands, and so the gap, were made self-consistent with spin–orbit coupling, with no atom moved.", "The crystal has an inversion, which with time reversal keeps every level twofold, so no band's spins are split.", "The remaining notes are on the crystal's structure and ground state.", "The gap in r²SCAN+rVV10 is typically 20 to 30% too narrow, by our tests."], "values": {"r²SCAN_gap_without_the_coupling_eV": 2.26, "r²SCAN_gap_with_the_coupling_eV": 2.16, "valence_top_at": "Γ", "conduction_bottom_at": "Γ", "valence_spin_splitting_meV": 0, "valence_spin_splitting_coefficient_α_eV_Å": 0, "conduction_spin_splitting_meV": 0, "conduction_spin_splitting_coefficient_α_eV_Å": 0}, "measured": ["Measured on CsInSe2 (phase not stated): band gap 2.81 eV."], "structure": {"cell": {"a": 11.581, "b": 11.581, "c": 17.05, "beta": 99.72}, "sites": [["Cs", "8f", 0.036, 0.1869, 0.3949], ["Cs", "8f", 0.215, 0.4372, 0.1091], ["In", "8f", 0.1033, 0.1885, 0.6653], ["In", "8f", 0.1454, 0.4373, 0.8344], ["Se", "4e", 0, 0.424, 0.25], ["Se", "4e", 0, 0.95, 0.25], ["Se", "8f", 0.0448, 0.3132, 0.9301], ["Se", "8f", 0.2056, 0.0627, 0.5707], ["Se", "8f", 0.237, 0.1872, 0.2501]], "relaxed_in": "r²SCAN+rVV10", "starting_structure": "a calculated one from the Materials Project"}, "ground_state": {"method": "r²SCAN+rVV10", "program": "dft", "energy_above_hull_meV_per_atom": 0, "magnetic_order": "none"}, "notes_on_the_results": {"notes": ["Without the coupling, neither edge is a threefold level that lies clear of the other bands, so no split-off energy is given."]}, "run_times": {"this_property": ["r²SCAN single point (32 atoms, 9 k-points): 33 s on 4 vCPUs (Intel Xeon).", "r²SCAN single point (32 atoms, 48 k-points): 50 s on 16 vCPUs (Intel Xeon).", "r²SCAN single point with band energies, 2 runs (32 atoms, 9 k-points): 42 s (bands at 32 k-points) and 63 s (bands at 17 k-points) on 16 vCPUs (Intel Xeon).", "r²SCAN+SOC single point with band energies (32 atoms, 9 k-points, with a search for the band edges over many further k-points): 92 s on 16 vCPUs (Intel Xeon).", "Together these used 68 vCPU-minutes."]}}